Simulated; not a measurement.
{"formula": "BaIn3Bi3", "space_group": "R-3", "property": "electric field gradients and quadrupole couplings", "method": {"name": "r²SCAN+rVV10", "program": "dft", "known_error": "In our tests on 74 crystals, 83 quadrupole couplings of various elements lay typically 10% from the measured ones, and within 25% four times in five, though small ones can be far off."}, "notes": ["The gradients are for atoms at rest. Vzz is the tensor's principal value of largest size. A coupling is the size of eQVzz/h, for the isotope's tabulated quadrupole moment Q (Stone, IAEA, INDC(NDS)-0833, 2021, and for Bi arXiv:2503.19488). The gradients are calculated with harder PAW data than usual, which can change the gradients at elements other than Bi by about a tenth.", "Spin–orbit coupling is left out, which can move the gradients at and beside In and Bi. In our tests it moved some heavy elements' by next to nothing, and Bi's in Bi₂Se₃ by over half."], "caution": "Some of these results are doubtful; see the notes after them.", "values": {"sites": {"Ba": {"Vzz_1e21_V_per_m2": 0.29, "asymmetry": 0.0, "isotope": "137Ba", "quadrupole_coupling_size_MHz": 1.68, "highest_NQR_line_MHz": 0.838}, "In": {"Vzz_1e21_V_per_m2": -6.09, "asymmetry": 0.68, "isotope": "115In", "quadrupole_coupling_size_MHz": 114, "highest_NQR_line_MHz": 18.2}, "Bi": {"Vzz_1e21_V_per_m2": -28.7, "asymmetry": 0.85, "Vzz_axis": "at 31° to its shortest bond (to In)", "isotope": "209Bi", "quadrupole_coupling_size_MHz": 293, "highest_NQR_line_MHz": 45.9}}}, "structure": {"cell": {"a": 8.766, "c": 22.558}, "sites": [["Ba", "6c", 0, 0, 0.1674], ["In", "18f", 0.0075, 0.3717, 0.3798], ["Bi", "18f", 0.0052, 0.2982, 0.5812]], "relaxed_in": "r²SCAN+rVV10", "starting_structure": "a calculated one from the Alexandria database"}, "ground_state": {"method": "r²SCAN+rVV10", "program": "dft", "energy_above_hull_meV_per_atom": 70, "magnetic_order": "none"}, "notes_on_the_results": {"notes": ["By Löwdin's projections, Bi's p orbital along the axis of Vzz holds 1.19 electrons, and the two across it 1.08 each on average. These counts move charge from anions to cations, so they compare only between sites with like neighbours, and to about 0.03 electron. In our tests an imbalance of under 0.2 electron followed the gradient poorly.", "At Ba and In, a coarser mesh of k-points may change the gradient by up to a quarter, or by 0.04 × 10²¹ V/m² where it is small.", "Where the asymmetry is near 1, Vzz's sign and axis say little."]}, "run_times": {"this_property": ["r²SCAN+rVV10 single point with electric field gradients, 2 runs (14 atoms, 800 eV cutoff): 52 s (432 k-points) and 60 s (6×6×6 k-mesh) on 16 vCPUs.", "r²SCAN+rVV10 single point (14 atoms, 6×6×6 k-mesh): 33 s on 16 vCPUs (AMD EPYC).", "Together these used 39 vCPU-minutes."]}}